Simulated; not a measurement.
{"formula": "Sr2MnTiO6", "space_group": "Pm-3m", "property": "magnetocrystalline anisotropy and orbital moments", "method": {"name": "r²SCAN with spin–orbit coupling, by second variation with a local stand-in for r²SCAN's exchange–correlation kernel in the spins' response", "program": "dft", "known_error": "We haven't tested its orbital moments against measurements."}, "notes": ["The crystal and its order are cubic, so to second order in the coupling no direction is favoured. The fourth-order constant that is left isn't calculated.", "Orbital moments are means over a site's atoms, within atomic spheres, in second variation, and positive where parallel to the atom's spin.", "The finest k-mesh has 32 points, with 245 empty bands and a smearing of 0.05 eV.", "The remaining notes are on the crystal's structure and ground state.", "In our tests on oxides, the gap in r²SCAN with a U missed measured ones by 0.5 eV on average, and was about as often too wide as too narrow.", "r²SCAN+U can choose the wrong magnetic order, or give one to a crystal that really has none."], "structure": {"cell": {"a": 7.71}, "sites": [["Sr", "8g", 0.247, 0.247, 0.247], ["Mn", "1a", 0, 0, 0], ["Mn", "3d", 0.5, 0, 0], ["Ti", "1b", 0.5, 0.5, 0.5], ["Ti", "3c", 0, 0.5, 0.5], ["O", "6e", 0.2489, 0, 0], ["O", "6f", 0.2489, 0.5, 0.5], ["O", "12h", 0.2455, 0.5, 0]], "relaxed_in": "r²SCAN+U (U = 1.7 eV on Mn and 1.4 eV on Ti)", "starting_structure": "a calculated one from the Materials Project"}, "values": {"anisotropy_constant_MJ_per_m3": null, "spin_magnetisation_T": 0.15, "orbital_moments_μB": {"spins along a": {"Mn1": -0.018, "Mn2": -0.017}}}, "ground_state": {"method": "r²SCAN+U", "program": "dft", "energy_above_hull_meV_per_atom": 16, "magnetic_order": "ferrimagnetic"}, "notes_on_the_results": {"notes": ["In the calculated order, spins are opposed in all of the Mn1–Mn2 pairs at 3.85 Å and in none of the Mn2–Mn2 pairs at 5.45 Å. An element's sites are numbered as they come in the structure. The real crystal's pattern can be another.", "Spin–orbit coupling is added to the collinear state by second variation. In r²SCAN the spin moments within atomic spheres are Mn1 −2.43, Mn2 2.43 μB. This calculation leaves out the U, so its moments and gap differ from the ground state's. Without spin–orbit coupling, and on a rough k-mesh, the gap is about 1.0 eV.", "The remaining notes are on the crystal's structure and ground state.", "The crystal lies 16 meV per atom above another structure of this formula, one from the Materials Project in space group Fm-3m."]}, "run_times": {"this_property": ["r²SCAN single point with force-theorem magnetic anisotropy (40 atoms, 32 k-points, spin-polarised): 60 s on 16 vCPUs (Intel Xeon)."]}}